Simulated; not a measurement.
{"material": "amorphous SiO₂/largely crystalline HfO₂ with an oxide layer of 75% Ga and 25% Nb", "family": "dipole layers between amorphous silica and largely crystalline hafnia", "design": {"dopant": "Nb", "codopant": "Ga", "share": 75}, "added_cations_1e14_per_cm2": {"Ga": 5.44, "Nb": 1.81}, "method": "Learned potentials made this structure. NEP89 quenched the two films, and PET-MAD relaxed them, and then, with every mass set to 25 u, melted the middle of the stack at 5000 K, held it at 3200 K for 4.5 ps, cooled it to 1400 K in 9 ps and then to 100 K, and relaxed it. r²SCAN at 500 eV (PAW, Γ point, dipole correction) then relaxed it for up to 12 steps, towards 0.12 eV/Å. Atoms tagged 0 stayed where the potentials put them, and those tagged 2 moved as one body. The undoped stacks' and crystalline oxides' values were calculated beforehand in the DFT code, with the same PAW files. A threshold shift is the vacuum step of a blank, which is the same stack with a layer of HfO₂, less this stack's.", "check_against_measurements": "This method missed its check: for six elements, differences between mean shifts were 0.32 V off, where 0.25 was allowed and predicting no change gives 0.44. That supports a large change's direction, and not its size. The other quantities are unchecked. No measured shift was compared for Ga. No measured shift was compared for Nb.", "limits": "There is no silicon channel, gate metal or fixed charge, and the layer was put at the interface by hand. The potentials have no explicit long-range electrostatics. PET-MAD's energies favour large dipoles more than r²SCAN's do, so it probably exaggerates differences between layers. The slab's free faces can set its gap. The melt's height is fixed by an assumed volume for each oxide, which the added thickness mostly repeats.", "note": "This is one small glass. Its step scatters from glass to glass by 0.6 to 1.2 V, depending on the layer, so only the mean of many is a prediction. A state's shares are as the DFT code divides it among the atoms, and another division would give other shares.", "zero_of_the_shifts": "The blank only adds HfO₂ to HfO₂, which should shift nothing, yet its vacuum step lies 0.26 ± 0.05 V from that of the stack with no layer, for an unknown cause. So the zero of these shifts is unsure by about that much, and those from the blank were mostly more negative than the measured ones.", "threshold_shift_of_all_cells_V": {"mean": 0.107, "standard_error": 0.062, "cells": 126, "mean_from_the_stack_with_no_layer": 0.369}, "r2SCAN": {"vacuum_step_hafnia_less_silica_eV": -1.704, "slab_gap_eV": 3.548, "highest_filled_state_shares": {"O": 0.95, "Si": 0.0, "Hf": 0.01, "Ga": 0.04, "Nb": 0.0}, "lowest_empty_state_shares": {"O": 0.33, "Si": 0.01, "Hf": 0.02, "Ga": 0.04, "Nb": 0.6}, "threshold_shift_V": 0.111, "largest_force_left_eV_per_angstrom": 0.758, "dopants": {"Ga": {"effective_coordination_number": 3.83, "oxygen_bond_angstrom": 1.852, "share_of_its_oxygens_on_Si": 0.6, "share_of_its_oxygens_on_Hf": 0.25}, "Nb": {"effective_coordination_number": 3.79, "oxygen_bond_angstrom": 1.859, "share_of_its_oxygens_on_Si": 0.12, "share_of_its_oxygens_on_Hf": 0.5}}, "Si_O_Si_bridges": 42, "oxygens_on_one_Si": 12, "O_O_bonds": 0}, "structure_from_the_learned_potentials": {"cell_angstrom": [10.5, 10.5, 29.0], "elements": "O O O Si O Si O Si O O O Si Si O Si O Si O O Si O O O Si Si O O O Si Si O Si O Si O Si O Si O Si O O Si O Si O O O O Si O O O O O O O O O O Si O Si O Si O O O O O Si O O O O O Hf O Hf Hf Hf Hf O O O O Hf O O Hf O O Hf O O Hf O O Hf O O O Hf O O O O Hf O Hf Hf O O O Hf O Hf O Hf O Hf O O Hf O O O O O O O O O O Hf Hf O Hf O Hf O O Hf O Ga O O Ga Ga O O O Ga O O Ga Nb O O Ga O O O O O Nb", "tags": "0001011001011100000101101101110001101010100110110100101011000011010100011111211122112121222222122211211121212212221112121112222121121121221221121111111111111111111111", "positions_angstrom": [[5.747, 2.725, 7.703], [1.735, 3.892, 5.734], [0.318, 4.396, 7.881], [6.189, 3.155, 9.169], [6.294, 5.914, 7.563], [6.185, 5.538, 14.054], [2.378, 4.689, 9.475], [0.259, 4.372, 6.254], [9.318, 0.576, 5.473], [8.943, 5.794, 12.038], [5.131, 6.697, 5.467], [0.112, 10.437, 11.133], [0.807, 5.005, 9.313], [2.971, 2.423, 10.602], [8.843, 1.992, 6.133], [10.344, 5.91, 5.85], [7.461, 5.685, 8.665], [9.013, 8.357, 6.113], [1.593, 8.544, 7.837], [8.049, 9.569, 12.642], [6.5, 4.325, 5.512], [5.297, 8.828, 10.204], [1.473, 0.528, 11.803], [5.953, 2.95, 6.114], [1.342, 8.121, 9.386], [7.885, 8.117, 12.006], [3.918, 0.04, 8.7], [10.464, 4.305, 10.544], [9.716, 4.374, 11.988], [4.122, 8.906, 9.093], [9.634, 3.344, 5.643], [9.035, 6.769, 6.315], [1.346, 0.962, 8.505], [3.463, 3.985, 10.426], [7.336, 4.374, 14.297], [6.416, 5.857, 5.934], [0.398, 9.056, 10.33], [2.049, 9.017, 6.354], [8.105, 9.551, 14.264], [10.226, 0.905, 8.536], [7.258, 6.455, 10.065], [4.352, 7.884, 7.806], [3.193, 3.701, 6.462], [0.713, 6.631, 9.431], [7.602, 6.583, 11.625], [0.735, 9.336, 5.497], [2.845, 8.333, 9.97], [6.342, 6.084, 12.53], [9.304, 1.963, 7.702], [7.476, 2.978, 13.468], [8.743, 6.346, 7.887], [9.842, 10.011, 7.809], [9.444, 4.306, 16.04], [4.4, 3.028, 5.549], [9.479, 10.233, 12.283], [3.531, 5.275, 6.944], [4.954, 4.009, 9.782], [3.564, 4.69, 11.853], [7.236, 1.981, 5.798], [2.794, 10.474, 6.462], [9.833, 9.723, 6.209], [7.792, 6.409, 5.359], [2.795, 1.462, 11.896], [6.672, 10.325, 12.171], [3.943, 6.858, 6.57], [9.888, 0.964, 10.108], [7.516, 4.09, 8.982], [8.579, 3.214, 12.268], [2.828, 7.73, 5.756], [3.059, 2.506, 7.585], [2.815, 0.906, 7.814], [6.534, 1.863, 10.038], [2.07, 0.196, 19.245], [7.503, 2.733, 18.06], [5.944, 2.777, 12.809], [5.907, 9.073, 16.16], [0.507, 5.559, 23.21], [5.734, 2.704, 19.965], [9.307, 3.957, 18.313], [0.509, 1.435, 19.548], [2.258, 8.223, 22.106], [7.506, 5.56, 23.21], [9.258, 2.697, 19.984], [0.073, 1.79, 14.837], [7.508, 6.812, 21.627], [7.415, 10.384, 18.034], [9.257, 8.223, 22.108], [5.832, 5.382, 19.725], [7.505, 4.088, 21.823], [5.754, 2.972, 22.112], [0.506, 9.338, 21.823], [9.255, 4.412, 23.638], [7.508, 0.307, 23.216], [7.505, 1.561, 21.635], [0.555, 8.202, 18.086], [0.507, 0.306, 23.217], [5.761, 9.66, 23.638], [2.257, 4.41, 23.64], [2.281, 4.023, 18.18], [2.269, 2.716, 19.914], [7.509, 9.341, 21.819], [7.426, 7.906, 18.035], [7.523, 6.575, 19.536], [4.185, 0.536, 11.785], [5.752, 1.604, 23.589], [9.004, 7.477, 16.092], [2.255, 6.852, 23.578], [0.532, 6.653, 19.485], [5.756, 6.855, 23.58], [4.005, 5.559, 23.208], [5.724, 3.91, 18.348], [4.003, 4.086, 21.82], [9.255, 9.658, 23.641], [9.258, 1.602, 23.589], [2.458, 9.057, 18.045], [9.228, 7.927, 19.943], [5.766, 9.23, 18.372], [2.254, 1.6, 23.591], [9.154, 9.114, 18.053], [5.754, 4.414, 23.634], [3.977, 1.286, 19.424], [9.208, 5.409, 19.715], [4.399, 0.739, 14.851], [2.254, 2.969, 22.115], [0.506, 6.811, 21.625], [4.007, 6.812, 21.625], [2.259, 9.657, 23.636], [7.52, 5.21, 17.716], [9.259, 6.853, 23.582], [2.318, 7.938, 19.933], [2.273, 5.428, 19.708], [0.506, 1.559, 21.633], [4.05, 5.111, 17.939], [5.768, 7.931, 20.004], [9.255, 2.971, 22.114], [4.019, 6.505, 19.514], [4.004, 1.56, 21.633], [5.759, 8.223, 22.106], [0.438, 2.653, 17.961], [4.009, 0.307, 23.216], [4.011, 9.339, 21.822], [9.456, 0.17, 19.408], [7.522, 1.278, 19.476], [0.507, 4.086, 21.823], [5.861, 1.391, 11.589], [1.925, 3.902, 15.987], [7.829, 1.742, 14.392], [4.076, 3.706, 13.282], [9.097, 0.655, 15.09], [4.09, 7.848, 18.028], [4.128, 10.384, 17.884], [2.859, 2.354, 13.241], [7.468, 8.344, 15.557], [6.766, 6.596, 15.139], [0.51, 5.208, 18.022], [4.963, 9.27, 11.912], [0.42, 3.562, 15.044], [5.719, 0.211, 19.823], [0.248, 4.318, 13.264], [8.282, 5.803, 16.122], [4.496, 8.658, 13.509], [4.762, 4.912, 14.423], [9.579, 10.198, 16.477], [4.065, 2.663, 17.988], [2.589, 9.174, 16.018], [4.248, 9.57, 15.208]]}, "structure_after_r2SCAN": {"cell_angstrom": [10.5, 10.5, 29.0], "elements": "O O O Si O Si O Si O O O Si Si O Si O Si O O Si O O O Si Si O O O Si Si O Si O Si O Si O Si O Si O O Si O Si O O O O Si O O O O O O O O O O Si O Si O Si O O O O O Si O O O O O Hf O Hf Hf Hf Hf O O O O Hf O O Hf O O Hf O O Hf O O Hf O O O Hf O O O O Hf O Hf Hf O O O Hf O Hf O Hf O Hf O O Hf O O O O O O O O O O Hf Hf O Hf O Hf O O Hf O Ga O O Ga Ga O O O Ga O O Ga Nb O O Ga O O O O O Nb", "tags": "0001011001011100000101101101110001101010100110110100101011000011010100011111211122112121222222122211211121212212221112121112222121121121221221121111111111111111111111", "positions_angstrom": [[5.747, 2.725, 7.703], [1.735, 3.892, 5.734], [0.318, 4.396, 7.881], [6.188, 3.151, 9.184], [6.294, 5.914, 7.563], [6.273, 5.408, 14.037], [2.441, 4.65, 9.568], [0.259, 4.372, 6.254], [9.318, 0.576, 5.473], [9.028, 5.68, 11.998], [5.131, 6.697, 5.467], [0.18, 10.358, 11.082], [0.881, 4.957, 9.3], [3.048, 2.368, 10.614], [8.843, 1.992, 6.133], [10.344, 5.91, 5.85], [7.461, 5.685, 8.665], [9.013, 8.357, 6.113], [1.593, 8.544, 7.837], [8.17, 9.475, 12.63], [6.5, 4.325, 5.512], [5.366, 8.842, 10.125], [1.592, 0.385, 11.673], [5.953, 2.95, 6.114], [1.389, 8.073, 9.371], [7.93, 8.006, 12.058], [3.918, 0.04, 8.7], [10.493, 4.209, 10.449], [9.828, 4.278, 11.912], [4.143, 8.914, 9.08], [9.634, 3.344, 5.643], [9.035, 6.769, 6.315], [1.346, 0.962, 8.505], [3.515, 3.942, 10.548], [7.552, 4.294, 14.319], [6.416, 5.857, 5.934], [0.398, 8.976, 10.278], [2.049, 9.017, 6.354], [8.28, 9.45, 14.235], [10.226, 0.905, 8.536], [7.299, 6.446, 10.071], [4.352, 7.884, 7.806], [3.193, 3.701, 6.462], [0.79, 6.577, 9.409], [7.676, 6.479, 11.629], [0.735, 9.336, 5.497], [2.884, 8.315, 9.963], [6.44, 5.881, 12.497], [9.304, 1.963, 7.702], [7.713, 2.824, 13.517], [8.743, 6.346, 7.887], [9.842, 10.011, 7.809], [9.961, 3.976, 15.661], [4.4, 3.028, 5.549], [9.608, 10.125, 12.274], [3.531, 5.275, 6.944], [4.989, 4.018, 9.859], [3.572, 4.539, 12.032], [7.236, 1.981, 5.798], [2.794, 10.474, 6.462], [9.833, 9.723, 6.209], [7.792, 6.409, 5.359], [2.874, 1.353, 11.857], [6.831, 10.266, 12.117], [3.943, 6.858, 6.57], [9.916, 0.914, 10.114], [7.516, 4.09, 8.982], [8.784, 3.083, 12.3], [2.828, 7.73, 5.756], [3.059, 2.506, 7.585], [2.815, 0.906, 7.814], [6.514, 1.841, 10.028], [2.596, 0.08, 18.928], [8.046, 2.603, 17.677], [6.219, 2.652, 12.903], [6.314, 9.038, 15.908], [1.054, 5.42, 22.818], [6.272, 2.593, 19.563], [9.855, 3.828, 17.893], [1.06, 1.35, 19.156], [2.805, 8.084, 21.713], [8.053, 5.421, 22.818], [9.823, 2.6, 19.578], [0.477, 1.497, 14.442], [8.054, 6.673, 21.234], [7.969, 10.271, 17.714], [9.803, 8.084, 21.716], [6.39, 5.262, 19.306], [8.051, 3.949, 21.43], [6.3, 2.833, 21.72], [1.052, 9.199, 21.43], [9.802, 4.273, 23.245], [8.055, 0.168, 22.824], [8.051, 1.422, 21.242], [1.052, 8.023, 17.738], [1.053, 0.168, 22.824], [6.308, 9.521, 23.245], [2.803, 4.271, 23.247], [2.835, 3.915, 17.761], [2.805, 2.607, 19.513], [8.056, 9.202, 21.426], [8.039, 7.798, 17.503], [8.07, 6.458, 19.092], [4.311, 0.511, 11.801], [6.298, 1.465, 23.196], [9.334, 7.001, 15.215], [2.801, 6.713, 23.185], [1.063, 6.481, 19.102], [6.303, 6.716, 23.188], [4.552, 5.42, 22.816], [6.27, 3.792, 17.929], [4.55, 3.947, 21.428], [9.801, 9.52, 23.248], [9.805, 1.463, 23.196], [2.922, 8.936, 17.751], [9.727, 7.795, 19.573], [6.277, 9.136, 17.996], [2.8, 1.461, 23.198], [9.718, 9.074, 17.81], [6.3, 4.275, 23.242], [4.5, 1.191, 19.033], [9.749, 5.292, 19.299], [4.73, 0.805, 14.655], [2.801, 2.83, 21.722], [1.053, 6.672, 21.232], [4.553, 6.673, 21.232], [2.806, 9.518, 23.243], [8.083, 5.07, 17.312], [9.805, 6.714, 23.19], [2.831, 7.778, 19.579], [2.808, 5.286, 19.304], [1.053, 1.42, 21.24], [4.581, 5.004, 17.554], [6.37, 7.796, 19.58], [9.801, 2.833, 21.721], [4.56, 6.371, 19.124], [4.55, 1.422, 21.24], [6.306, 8.084, 21.713], [1.015, 2.516, 17.512], [4.555, 0.168, 22.823], [4.558, 9.2, 21.429], [10.0, 0.084, 19.112], [8.041, 1.193, 19.111], [1.053, 3.948, 21.43], [6.009, 1.379, 11.654], [2.511, 3.777, 15.455], [8.179, 1.694, 14.526], [3.774, 3.666, 13.636], [9.453, 0.482, 14.942], [4.578, 7.754, 17.689], [4.621, 10.275, 17.498], [2.726, 2.202, 13.239], [7.796, 8.008, 15.42], [6.752, 6.482, 15.108], [1.059, 5.068, 17.598], [5.162, 9.249, 11.852], [0.905, 3.224, 14.656], [6.225, 0.114, 19.435], [0.496, 4.206, 13.063], [8.676, 5.394, 15.544], [4.736, 8.65, 13.449], [4.952, 4.675, 14.499], [10.205, 9.972, 16.169], [4.597, 2.548, 17.585], [2.91, 9.202, 15.783], [4.615, 9.646, 15.103]]}, "run_times": ["melt and quench of 2 cells with the learned potential PET-MAD, 64 runs (166 atoms): 2,062 to 4,913 s each on 4 vCPUs (AMD EPYC, Intel Xeon).", "r²SCAN relaxation, 128 runs (166 atoms): 105 to 1,262 s each on 16 vCPUs (AMD EPYC, Intel Xeon).", "HSE06 single point, 4 runs (166 atoms): 441 to 734 s each on 16 vCPUs (AMD EPYC)."]}